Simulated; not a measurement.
{"material": "amorphous Fe₅₉Co₂₃B₁₂Al₆", "nominal_atomic_percent": {"Al": 6.0, "B": 12.0, "Co": 23.0, "Fe": 59.0}, "how_its_cells_were_made": "The learned potential PET-OMat-S 1.0 cooled 4 melts of about 100 atoms (starting temperature 2600 to 2800 K) at 72 to 76 K/ps, with its pressure corrected to DFT's, to 45% of their starting temperature, and then to 300 K in a few ps. VASP, in r²SCAN at one k-point, with collinear spin from a ferromagnetic start, then relaxed each glass's atoms and volume at 0 K. So fast a quench leaves more disorder than a real glass has, and the composition may really crystallise or unmix.", "cell": "Number 3 of 4. One cell's values scatter about the glass's.", "atoms_in_the_cell": {"Al": 6, "B": 12, "Co": 22, "Fe": 58}, "structure": {"method": "A learned potential's quench, relaxed in r²SCAN by VASP.", "cubic_cell_side_angstrom": 10.283, "positions_angstrom": {"Al": [[6.31, 9.35, 5.01], [7.33, 5.01, 9.62], [2.98, 8.81, 0.32], [7.74, 1.38, 8.43], [9.9, 1.21, 0.06], [6.5, 1.51, 6.17]], "B": [[5.93, 5.5, 7.58], [2.31, 3.51, 3.03], [10.05, 9.54, 2.73], [0.5, 5.41, 6.32], [2.74, 0.12, 7.31], [7.28, 8.54, 10.03], [4.35, 5.29, 5.0], [10.16, 7.36, 0.48], [8.1, 2.41, 0.82], [5.65, 0.87, 9.79], [7.96, 8.38, 7.37], [2.51, 4.2, 8.91]], "Co": [[1.78, 5.87, 7.79], [4.75, 4.44, 8.75], [8.43, 9.15, 3.76], [6.31, 7.68, 3.21], [2.6, 1.98, 8.22], [10.25, 7.55, 2.63], [5.65, 5.34, 3.2], [4.62, 0.82, 1.39], [9.65, 3.59, 1.08], [1.01, 7.76, 9.06], [2.28, 5.47, 5.21], [5.9, 7.76, 6.86], [6.34, 2.76, 10.2], [9.11, 3.24, 9.09], [6.98, 3.48, 4.49], [8.69, 10.05, 6.34], [1.22, 2.88, 9.83], [8.48, 8.56, 1.35], [3.98, 0.16, 9.09], [0.09, 6.34, 4.64], [1.5, 10.22, 9.07], [1.96, 7.58, 6.09]], "Fe": [[3.91, 1.59, 6.12], [0.93, 3.51, 4.75], [7.33, 3.73, 7.43], [0.79, 9.59, 6.92], [0.13, 0.91, 4.23], [3.24, 6.22, 9.69], [3.17, 8.35, 7.96], [4.29, 3.05, 2.19], [3.89, 2.7, 10.04], [5.61, 7.04, 9.24], [0.62, 5.37, 9.91], [9.51, 5.19, 7.99], [7.32, 4.28, 1.82], [6.44, 9.52, 8.41], [8.16, 7.55, 5.37], [9.12, 5.85, 1.27], [0.47, 9.3, 0.73], [8.66, 7.21, 9.38], [4.32, 7.42, 4.84], [7.83, 1.11, 4.27], [9.08, 3.33, 3.44], [1.5, 1.56, 6.08], [6.67, 2.1, 2.35], [5.31, 3.81, 6.24], [4.07, 6.16, 6.98], [9.12, 9.48, 8.85], [3.73, 3.4, 4.51], [5.22, 2.08, 8.09], [2.19, 7.44, 3.66], [0.8, 5.08, 2.74], [7.66, 6.36, 7.45], [6.82, 6.78, 1.11], [6.4, 5.8, 5.42], [5.49, 9.03, 0.56], [4.32, 7.13, 1.74], [8.98, 0.91, 2.22], [1.79, 9.67, 2.69], [0.83, 3.61, 7.45], [7.41, 0.39, 0.42], [3.06, 3.85, 6.8], [2.75, 9.66, 5.18], [4.23, 9.28, 3.04], [10.22, 1.38, 7.94], [5.15, 1.25, 4.04], [0.89, 2.31, 2.24], [2.34, 1.03, 0.78], [4.7, 9.79, 6.76], [1.74, 6.86, 1.27], [8.82, 4.86, 5.66], [9.92, 7.44, 7.03], [9.07, 2.37, 6.06], [6.59, 9.99, 2.58], [3.34, 5.34, 3.03], [2.71, 1.43, 3.61], [2.41, 4.23, 0.99], [5.1, 4.96, 0.78], [0.23, 8.74, 4.75], [8.1, 5.98, 3.47]]}}, "density": {"method": "The volume that VASP's r²SCAN gave after the learned potential's quench.", "known_error": "Against 31 measured amorphous metals it was 3% high on average, and its root-mean-square error in a change was 9%.", "g_per_cm3": 7.37}}